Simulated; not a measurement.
{"formula": "C16H12Mn3N2O16", "space_group": "P-1", "property": "orbital make-up of the electronic states", "method": {"name": "r²SCAN+rVV10, with Löwdin's projections of the states", "program": "our DFT code", "known_error": "In our tests on 61 crystals, our DFT code and VASP agreed within 0.05 eV on a centre and 1 point on a share nine times in ten, but another choice of orbitals often changes a share by 10 to 60% of itself, and typically moves a centre by 0.1 eV, or by 0.3 for an early metal's d and 0.7 for a metal's p."}, "notes": ["Our DFT code projects the states on free atoms' orbitals, made orthogonal by Löwdin's method, and our own script averages over energy, so counts and shares are approximate.", "A shell's centre is the mean energy of the middle 80% of its filled states, over all its element's atoms, and its marks are the means around their 10% and 90% points. Its count includes its share of the bonds, so a formally empty shell has one too.", "What a shell has below the lowest energy that is counted, as in the 2s bands of N, O and F, is left out, so its count can be short.", "Energies are from the valence-band top, and states are counted down to −12 eV. A shell may have gaps between its marks, so its centre is a mean and needn't be a level. Weight in a distant band can pull a mark far out, and the centre too.", "The shares of the highest filled and the lowest empty state are means over any states that are degenerate with them. Those within 0.3 eV can differ, since a flatter band nearby can outweigh that state.", "The rest of the states lies in shells that aren't named, such as most elements' outer s, or in no orbital, as between the atoms. Most metals' empty p shells aren't projected on, so their neighbours' counts and shares take in part of that weight.", "The remaining notes are on the crystal's structure and ground state.", "Without a U, the gap in r²SCAN+rVV10 of a compound with moments on an open d shell can be several times too narrow.", "r²SCAN+rVV10 can choose the wrong magnetic order, or give one to a crystal that really has none."], "structure": {"cell": {"a": 6.324, "b": 8.391, "c": 9.785, "alpha": 109.7, "beta": 96.44, "gamma": 100.55}, "sites": [["N", "2i", 0.3136, 0.146, 0.5526], ["H", "2i", 0.0442, 0.3437, 0.1224], ["H", "2i", 0.1297, 0.7949, 0.6374], ["H", "2i", 0.2084, 0.7244, 0.9277], ["H", "2i", 0.2066, 0.8295, 0.216], ["H", "2i", 0.4476, 0.2462, 0.1197], ["H", "2i", 0.5147, 0.6419, 0.9782], ["Mn", "1a", 0, 0, 0], ["Mn", "2i", 0.4299, 0.4393, 0.6733], ["C", "2i", 0.0839, 0.5947, 0.3442], ["C", "2i", 0.1613, 0.788, 0.4181], ["C", "2i", 0.1753, 0.8692, 0.5691], ["C", "2i", 0.2189, 0.8885, 0.3346], ["C", "2i", 0.255, 0.0484, 0.6316], ["C", "2i", 0.2819, 0.1459, 0.7943], ["C", "2i", 0.2907, 0.0677, 0.4066], ["C", "2i", 0.3492, 0.1851, 0.3238], ["O", "2i", 0.0692, 0.7494, 0.9546], ["O", "2i", 0.0997, 0.4776, 0.6425], ["O", "2i", 0.2123, 0.5183, 0.2701], ["O", "2i", 0.2264, 0.0593, 0.872], ["O", "2i", 0.2882, 0.121, 0.1852], ["O", "2i", 0.3625, 0.3079, 0.8398], ["O", "2i", 0.4581, 0.3377, 0.3994], ["O", "2i", 0.4493, 0.654, 0.887]], "relaxed_in": "r²SCAN+rVV10", "starting_structure": "a measured one from the Crystallography Open Database"}, "values": {"filled_shells": {"N 2p": {"electrons_per_atom": 3.4, "centre_eV": -5.54, "lower_mark_eV": -9.4, "upper_mark_eV": -2.7}, "H 1s": {"electrons_per_atom": 0.4, "centre_eV": -7.72, "lower_mark_eV": -9.2, "upper_mark_eV": -5.1}, "Mn 3d": {"electrons_per_atom": 5.2, "centre_eV": -1.68, "lower_mark_eV": -4.6, "upper_mark_eV": -0.3}, "C 2p": {"electrons_per_atom": 2.2, "centre_eV": -6.48, "lower_mark_eV": -9.9, "upper_mark_eV": -2.7}, "O 2p": {"electrons_per_atom": 4.8, "centre_eV": -4.93, "lower_mark_eV": -8.8, "upper_mark_eV": -2.3}}, "shares_within_0.3_eV_of_the_valence_band_top_percent": {"Mn 3d": 66, "O 2p": 23, "C 2p": 3, "N 2p": 2, "the rest": 5}, "shares_within_0.3_eV_of_the_conduction_band_bottom_percent": {"C 2p": 54, "N 2p": 23, "O 2p": 16, "Mn 3d": 3, "the rest": 4}, "shares_of_the_highest_filled_state_percent": {"Mn 3d": 68, "O 2p": 23, "C 2p": 3, "the rest": 6}, "shares_of_the_lowest_empty_state_percent": {"C 2p": 51, "N 2p": 25, "O 2p": 16, "Mn 3d": 3, "the rest": 4}}, "ground_state": {"method": "r²SCAN+rVV10", "program": "our DFT code", "energy_above_hull_meV_per_atom": 145, "magnetic_order": "antiferromagnetic"}, "run_times": {"this_property": ["Our DFT code, r²SCAN+rVV10 single point with density of states (98 atoms, 36 k-points, 240-point k-mesh for the density of states, spin-polarised): 11 min on 16 vCPUs (AMD EPYC)."]}}